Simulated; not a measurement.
{"formula": "SiC", "space_group": "P6_3mc", "property": "point defect", "of": {"defect": "Be on C's site", "site": ["C", "2a", 0, 0, 0.1874]}, "method": {"name": "DD-RSH-CAM supercell at one k-point, with the atoms relaxed from where r²SCAN left them after a search in PBEsol, and corrected for its size, with r²SCAN's changes of energy in a larger supercell of 184 atoms", "program": "VASP 6.6.1, with our DFT code for the band gap and the permittivities, and pydefect 0.10.1 for the correction", "known_error": "This sort of defect wasn't checked systematically, but donors' levels deeper than 0.1 eV were 0.4 eV from measured ones on average, and anion vacancies' 0.2 eV; those tests had no larger supercell and no relaxation in the hybrid. This method failed a later check on impurities of many sorts, though it would have passed without the cases in Ge. It missed 6 of 24 measured levels, and we allowed at most a fifth. With each missed one put at a band edge, it was off by 19% of the gap on average, and a guess of mid-gap by 28%. That leaves out 82 more, which it hadn't settled or hadn't been run for. Of the 17 in hosts other than Ge it missed 3, and was off by 14%, against that guess's 25%."}, "notes": ["VASP then relaxed the perfect cell and eight of the defect's structures in DD-RSH-CAM, on the same lattice. The perfect cell's atoms hardly moved. The valence-band top is the perfect cell's highest level, moved by r²SCAN's step from its k-point to the true top, and the gap of 3.4 eV is DD-RSH-CAM's by our DFT code. DD-RSH-CAM's share of exact exchange falls from 100% at short range to 15% at long range, which is the inverse of the crystal's electronic permittivity, and is half way between at 0.3 Å.", "No charge more positive than +4 was calculated, though it may reach one, so a level may be missing. Each charge's spin was chosen at a k-point that splits degenerate levels, and in PBEsol unless another came close there, so a higher one may be the true one. Only the nearest neighbours are listed, so longer bonds may be left out. An element's sites are numbered in the order in which the structure lists them.", "The remaining notes are on the crystal's structure and ground state.", "A crystal with this formula and space group has been made, but this one began from another, predicted structure, and needn't have the same arrangement of atoms.", "The gap in r²SCAN is typically 20 to 30% too narrow, by our tests."], "caution": "Some of these results are doubtful; see the notes after them.", "structure": {"cell": {"a": 3.078, "c": 10.076}, "sites": [["Si", "2a", 0, 0, 0], ["Si", "2b", "1/3", "2/3", 0.2501], ["C", "2a", 0, 0, 0.1874], ["C", "2b", "1/3", "2/3", 0.4381]], "relaxed_in": "r²SCAN", "starting_structure": "a calculated one from the Alexandria database"}, "values": {"host_band_gap_eV": 3.36, "stable_charges": [4, 3, 2, 0, -1, -2], "further_charges_may_be_stable": true, "transition_levels": [{"charges": "+4/+3", "above_valence_band_eV": 0.9, "below_conduction_band_eV": 2.46}, {"charges": "+3/+2", "above_valence_band_eV": 1.05, "below_conduction_band_eV": 2.3}, {"charges": "+2/0", "above_valence_band_eV": 1.22, "below_conduction_band_eV": 2.14}, {"charges": "0/-1", "above_valence_band_eV": 1.87, "below_conduction_band_eV": 1.49}, {"charges": "-1/-2", "above_valence_band_eV": 2.4, "below_conduction_band_eV": 0.96}], "capture_of_a_carrier": {"charge_before": -1, "captures": "hole", "zero_phonon_line_eV": 1.87, "relaxation_energy_eV": 0.4, "mean_phonon_energy_meV": 83, "huang_rhys_factor": 4.8, "classical_barrier_to_nonradiative_capture_eV": 1.36, "emission_peak_if_radiative_eV": 1.47, "emission_width_at_300_K_eV": 0.45}}, "measured": ["Measured on SiC (6H, P63mc): defect level above the valence band 0.38 eV (for Be, acceptor, Hall analysis).", "Measured on SiC (6H, P63mc): defect level above the valence band 320 meV, or 0.32 eV (for Be, 280 to 420 K, acceptor, photoluminescence).", "Measured on SiC (6H, P63mc): defect level above the valence band 0.6 eV (for Be, acceptor, second level, thermal ionisation).", "Measured on SiC (6H, P63mc): defect level above the valence band 600 meV (for Be, 300 to 1000 K, acceptor, second of two levels, Hall data).", "Measured on SiC (phase not stated): defect level above the valence band 0.6 eV (3e+17 carriers per cm³, for Be, 100 to 400 K, acceptor, electrical measurements).", "Measured on SiC (6H, P63mc): defect level above the valence band 0.4 eV (for Be, acceptor, one of several levels listed).", "Measured on SiC (phase not stated): defect level above the valence band 0.42 eV (for Be, Hall mobility, acceptor, one of two levels of double acceptor, simplified analysis, Hall measurements).", "Measured on SiC (phase not stated): defect level above the valence band 0.42 eV (8e+16 carriers per cm³, for Be, 100 to 400 K, acceptor, electrical measurements).", "Measured on SiC (6H, P63mc): defect level above the valence band 0.6 eV (for Be, acceptor, deep Be centres with adjacent C vacancy)."], "ground_state": {"method": "r²SCAN", "program": "our DFT code", "energy_above_hull_meV_per_atom": 0, "magnetic_order": "none"}, "notes_on_the_results": {"notes": ["Charges from +4 to −2 were calculated, in a supercell of 96 atoms whose images lie 10.1 Å apart. There, at one mean-value k-point, away from Γ, VASP relaxed 71 defect structures with PBEsol, and then, with r²SCAN, the best at each charge that the defect held. A relaxation stops, often at its first step in the second functional, once it is predicted to gain under 4 meV more in the first or 8 meV in the second, and that gain is counted. One that runs out of steps may have up to 50 meV left. The size correction (after Kumagai and Oba) uses a static permittivity of 9.8 to 10.4 by axis. Each of two sites of C had its own search through the charges. The numbers here are for the site C1, on which the defect costs least in r²SCAN, to within 0.05 eV, at a charge of 0.", "With r²SCAN, VASP also relaxed the states that are stable or nearly so in a larger supercell, of 184 atoms whose images lie 13.0 Å apart, and corrected them likewise. That changed their energies by −0.14 eV at +4, −0.01 eV at +3, +0.12 eV at +2, +0.02 eV at +1, −0.01 eV at 0, +0.01 eV at −1 and −0.05 eV at −2. DD-RSH-CAM wasn't run in that cell, and its energies at those charges are given the same changes. A still larger cell might move a level by up to as much again, either way.", "As the Fermi level rises through the gap, the defect's charge goes from +4 to +3, then +2, then 0, then −1, then −2. (+4/+3) lies 0.90 eV above the valence-band top and 2.46 eV below the conduction-band bottom. (+3/+2) lies 1.05 eV above the valence-band top and 2.30 eV below the conduction-band bottom. (+2/0) lies 1.22 eV above the valence-band top and 2.14 eV below the conduction-band bottom. It takes more than one electron at once (negative U), and there the charge +1 lies 0.14 eV higher. (0/−1) lies 1.87 eV above the valence-band top and 1.49 eV below the conduction-band bottom. (−1/−2) lies 2.40 eV above the valence-band top and 0.96 eV below the conduction-band bottom.", "Counting from the valence-band top, the study from r²SCAN's energies, in HSE06's gap of 3.1 eV, has (+4/+3) at 0.76 eV; (+3/+2) at 1.00 eV; (+2/0) at 1.11 eV; (0/−1) at 1.82 eV; (−1/−2) at 2.42 eV. That puts (+4/+3) 2.38 eV, (+3/+2) 2.15 eV, (+2/0) 2.03 eV, (0/−1) 1.32 eV and (−1/−2) 0.72 eV below HSE06's conduction-band bottom.", "At a charge of −2, it has 4 Si at 1.95 Å, where C had 4 Si at 1.89 Å. At a charge of −1, with one unpaired electron and 63% of the atoms' spin on one Be and two Si, it has 4 Si at 1.97 to 2.02 Å, where C had 4 Si at 1.89 Å. At a charge of 0, with two unpaired electrons and 33% of the atoms' spin on one Be, it has 4 Si at 1.98 to 2.08 Å, where C had 4 Si at 1.89 Å. At a charge of +2, it has 3 C at 1.83 Å and 2 Si at 2.22 Å, where C had 4 Si at 1.89 Å (of which 2 Si are now 2.46 to 3.73 Å away), and lies 1.9 Å off the site. At a charge of +3, with one unpaired electron and 36% of the atoms' spin on one Si, it has 3 C at 1.83 Å, where C had 4 Si at 1.89 Å (of which 4 Si are now 2.28 to 3.92 Å away), and lies 1.9 Å off the site.", "The defect's own relaxation in DD-RSH-CAM gained 0.01 eV at +4, 0.01 eV at +3, 0.00 eV at +2, 0.02 eV at +1, 0.00 eV at 0, 0.01 eV at −1 and 0.00 eV at −2.", "At a charge of −1 the defect can capture a hole from the valence-band top, which frees 1.87 eV. The atoms then move, by 0.9 amu^½ Å in mass-weighted distance, and give 0.40 eV to phonons, so the emission peaks at 1.47 eV. Of that relaxation, 0.10 eV is the correction for the cell's size, mostly for the ions' polarisation beyond it. The motion and its forces are only those within the cell. By the forces that set off that motion, the phonons' mean energy is 83 meV, and so the Huang–Rhys factor is 4.8. That makes the band 0.43 eV wide at half its height in the cold, and 0.45 eV at 300 K. The two states' parabolas cross 1.4 eV up, which is the classical barrier to capture without light. Any error in DD-RSH-CAM's gap passes into these energies. Stiff modes rule the phonons' mean energy, so the Huang–Rhys factor is a lower bound. This hybrid's light wasn't checked against measurement.", "The levels on the other site are only for information, and are from r²SCAN's energies in the first supercell, counted from HSE06's valence-band top. On C2 it costs 0.05 eV more in mid-gap, and has (+4/+3) at 0.65 eV; (+3/+2) at 1.00 eV; (+2/+1) at 1.01 eV; (+1/0) at 1.17 eV; (0/−1) at 1.83 eV; (−1/−2) at 2.55 eV.", "The charge +3 is stable by only 0.08 eV, which is within this method's error, so it may not be stable at all.", "The functionals r²SCAN, HSE06 and DD-RSH-CAM agree that this defect can turn positive (a donor level) or negative (an acceptor level), and that it is stable at a charge of +4, +3, +2, 0, −1 and −2. A level counts here however deep it is, and needn't dope the crystal. Further charges may be stable in each. Of the levels that can be compared, (−1/−2) differs most: r²SCAN, HSE06 and DD-RSH-CAM put it 77%, 72% and 71% of the way up their gaps, and differ by 6% of the gap. These results aren't independent: each hybrid starts from r²SCAN's structures and spins and tries no other charge, and r²SCAN takes HSE06's band edges.", "Across a series of dopants on C's site in this crystal, r²SCAN, HSE06 and DD-RSH-CAM mostly agree on the trend of the levels that all three give as values. Among 26 dopants, 612 pairs of those levels have the same charges and lie at least 5% of the gap apart in some functional, and all three put 551 of these pairs in the same order. That leaves out any level that one of them doesn't settle, on which they may agree less. On whether a dopant can turn positive, negative, both or neither anywhere in the gap, they agree for 20 of the 24 whose stable charges all three give."]}, "run_times": {"this_property": ["Our DFT code, r²SCAN DFPT permittivity and Born charges with their ground state (8 atoms, 192 k-points, further k-points of its own for the field's response): 10 s on 4 vCPUs (AMD EPYC).", "Our DFT code, RPA@r²SCAN dielectric matrix at one q-point with its ground state (8 atoms, 9 k-points, 742 empty bands, 150 eV screening cutoff): 9 s on 4 vCPUs (AMD EPYC).", "Our DFT code, DD-RSH-CAM single point (8 atoms, 192 k-points): 10 s on 16 vCPUs (AMD EPYC).", "Our DFT code, DD-RSH-CAM's screened stand-in single point with band energies (8 atoms, 192 k-points, bands at 2 k-points): 21 s on 16 vCPUs (AMD EPYC).", "Our DFT code, r²SCAN single point (8 atoms, 192 k-points): 10 s on 4 vCPUs (Intel Xeon).", "Our DFT code, HSE06 single point with band energies (8 atoms, 192 k-points, bands at 2 k-points): 10 s on 16 vCPUs (Intel Xeon).", "Our DFT code, r²SCAN single point with band energies (8 atoms, 300 k-points, bands at 4 k-points): 7 s on 4 vCPUs (Intel Xeon).", "Our DFT code, r²SCAN DFPT Γ-point phonons, permittivity and Born charges with their ground state (8 atoms, 192 k-points, further k-points of its own for the field's response): 13 s on 16 vCPUs (Intel Xeon).", "pydefect, finite-size charge corrections, 94 runs: 2 to 7 s each on 4 vCPUs, summing to 4.0 min.", "Its runs, timed or not, include those on the perfect crystal, and the semilocal search for the defect's structures."]}}